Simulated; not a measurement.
{"formula": "BaAgCd2", "space_group": "Cmcm", "property": "optical response and colour of a metal", "method": {"name": "r²SCAN", "program": "dft", "known_error": "In our tests on 21 metals, its reflectance near 633 nm missed the measured one by 4 percentage points in the median, but by 19 to 28 in copper, TiN and AuAl₂, and in an earlier test by 38 in VN."}, "notes": ["The spectrum is that of independent particles, without local fields or spin–orbit coupling. The free electrons' damping isn't calculated, but taken as 0.1 eV. The transitions between bands are smeared by 0.1 eV, and their lifetimes, which would smooth peaks and dips, are left out.", "A reflectance is a flat surface's at normal incidence, and the colour is that of its mirror reflection in daylight. They and ε are means over polarisations. The film is free-standing and has that mean ε, and the sunlight is AM1.5G. The sphere is far smaller than the wavelength, and a value for a range is a mean over photon energy. The dip is the lowest clear local minimum from 390 to 750 nm, and its place is only rough.", "r²SCAN puts the filled d bands of Ag too high, so any transitions from them begin too low, in a true metal by some tenths of an eV.", "The lowest plasmon is taken as the first energy at which ε₁ rises through zero with an ε₂ under 2, or under 5 if that zero is sharp. The strongest peak of energy loss can lie far higher."], "structure": {"cell": {"a": 4.703, "b": 11.343, "c": 8.258}, "sites": [["Ba", "4c", 0, 0.0595, 0.25], ["Ag", "4c", 0, 0.7751, 0.25], ["Cd", "8f", 0, 0.3486, 0.0603]], "relaxed_in": "r²SCAN", "starting_structure": "a calculated one from the Alexandria database"}, "values": {"unscreened_plasma_energy_of_free_electrons_eV": 3.9, "least_unscreened_plasma_energy_over_polarisations_eV": 2.74, "polarisation_of_plasmon_and_onset": "along a", "lowest_plasmon_eV": 7.86, "interband_onset_eV": null, "reflectance_percent": {"450 nm": 59, "550 nm": 55, "633 nm": 57, "650 nm": 57}, "permittivity_at_633_nm": {"ε1": -5.5, "ε2": 17}, "dip_in_reflectance": {"wavelength_nm": 560, "reflectance_percent": 55}, "interband_ε2": {"0.5 eV": 51, "0.75 eV": 32, "1 eV": 34, "1.25 eV": 31, "1.5 eV": 22, "2 eV": 16, "3 eV": 12, "5 eV": 2.3}, "plasmonic_quality_−ε1/ε2_at_633_nm": 0.33, "colour_CIELAB": {"L*": 80, "a*": 1, "b*": -3, "C*": 4}, "sunlight_absorbed_by_an_opaque_piece_percent": 37, "daylight_through_a_10_nm_film_percent": 27, "width_of_hyperbolic_range_eV": 0.0, "absorption_of_a_small_sphere_in_water_um2_per_um3": {"400 to 700 nm": 17, "700 to 1350 nm": 5.6}, "mean_interband_ε2_from_800_to_2500_nm": 32}, "ground_state": {"method": "r²SCAN", "program": "dft", "energy_above_hull_meV_per_atom": 0, "magnetic_order": "none"}, "notes_on_the_results": {"notes": ["The free electrons' plasma energy is 3.90 eV (4.4 along a, 2.7 along b and 4.3 along c). The plasmon is given for light polarised along a, where the crystal conducts best. With the transitions between bands, the lowest plasmon lies at 7.86 eV, where that polarisation's ε₁ rises through zero and ε₂, with the free electrons' part, is 1.1. By axis, the lowest plasmons are: 7.86 eV along a, none under 8 eV (a zero at 0.80 eV is too damped) along b and 7.98 eV (a zero at 2.19 eV is too damped) along c.", "Up to 8 eV, the mean ε₂ of the transitions between bands has a local peak of 2.6 at 5.3 eV. For light polarised along a, the ε₂ of the transitions between bands is already over 1 at 0.3 eV, the lowest energy that is looked at, so no onset is given. A clear window, in which it stays under 1 just above the plasmon, is looked for only where the plasmon lies under 5 eV.", "At 633 nm, by axis, ε is −3.7 + 14i along a, −10 + 23i along b and −2.5 + 13i along c. Depending on the polarisation, it reflects 54% along a, 66% along b and 51% along c, a contrast of 15 points.", "Between 0.5 and 5 eV, a small sphere of it in water absorbs with its most prominent peak at 4.40 eV, where its cross-section for each volume is 184 μm² per μm³ and ε is −3.4 + 2.3i for the polarisation that absorbs most. The sphere's plasmon needs ε₁ near −3.5 and a small ε₂.", "From 0.80 eV to 1.41 eV, ε₁ is negative for one polarisation and positive for another, and that is the widest of several such stretches. But to count as hyperbolic it has to be larger in size than ε₂ in both, and no such range is 0.05 eV wide. Within that stretch it comes nearest at 0.97 eV, where ε is −5.2 + 40i along a, 9.2 + 33i along b and −16 + 32i along c."]}, "run_times": {"this_property": ["r²SCAN single point with independent-particle optics (8 atoms, 288 k-points, 144-point k-mesh for the optics, 142 bands, k·p interpolation between the k-points): 3.4 min on 4 vCPUs (Intel Xeon)."]}}